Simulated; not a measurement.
{"formula": "ErFe4Al8", "space_group": "I4/mmm", "property": "Bader charges", "method": {"name": "r²SCAN, with Bader's analysis of the density", "program": "our DFT code", "known_error": "In our tests on ten compounds of lanthanides with 4f in the core, our DFT code's charge on the lanthanide was 0.03 to 0.08 e higher than VASP's, and no other element's differed by more."}, "notes": ["Sites are numbered by element in the order of the structure's list, and are given only where an element's atoms differ by 0.05 e or more.", "A Bader charge is not an oxidation state: in a salt it's usually smaller, and in an alloy it also counts how the atoms share the space.", "Our own script averages the atoms' charges, and gives any maximum of the density on a bond between two like atoms of a non-metal or metalloid to those atoms.", "Electrons between the atoms, as in an electride, count as an atom's unless the density has a maximum there.", "The remaining notes are on the crystal's structure and ground state.", "Er is calculated as trivalent, with its 4f electrons held in the core, so their moment and levels are left out. Its PAW file is pslibrary's, regenerated with an added f projector that was set by agreement with VASP.", "r²SCAN can give a metal moments that are too large, or that the real one lacks, and can choose the wrong order."], "structure": {"cell": {"a": 8.686, "c": 4.99}, "sites": [["Er", "2a", 0, 0, 0], ["Fe", "8f", 0.25, 0.25, 0.25], ["Al", "8i", 0.3409, 0, 0], ["Al", "8j", 0.2785, 0.5, 0]], "relaxed_in": "r²SCAN", "starting_structure": "a calculated one from the Materials Project"}, "values": {"mean_charges_e": {"Er": 1.46, "Fe": -2.02, "Al": 0.83}, "charges_of_unlike_sites_e": {"Al1": 0.66, "Al2": 0.99}, "mean_basin_volumes_Å3": {"Er": 15.4, "Fe": 20.4, "Al": 11.4}}, "ground_state": {"method": "r²SCAN", "program": "our DFT code", "energy_above_hull_meV_per_atom": 0, "magnetic_order_without_4f_moments": "ferromagnetic"}, "run_times": {"this_property": ["Our DFT code, r²SCAN single point with Bader charges (13 atoms, 500 k-points, spin-polarised): 29 s on 16 vCPUs (AMD EPYC)."]}}